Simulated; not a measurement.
{"formula": "FeRh4Zn3", "space_group": "Pmmm", "property": "orbital make-up of the electronic states", "method": {"name": "r²SCAN, with Löwdin's projections of the states", "program": "our DFT code", "known_error": "In our tests on 61 crystals, our DFT code and VASP agreed within 0.05 eV on a centre and 1 point on a share nine times in ten, but another choice of orbitals often changes a share by 10 to 60% of itself, and typically moves a centre by 0.1 eV, or by 0.3 for an early metal's d and 0.7 for a metal's p."}, "notes": ["Our DFT code projects the states on free atoms' orbitals, made orthogonal by Löwdin's method, and our own script averages over energy, so counts and shares are approximate.", "A shell's centre is the mean energy of the middle 80% of its filled states, over all its element's atoms, and its marks are the means around their 10% and 90% points. Its count includes its share of the bonds, so a formally empty shell has one too.", "In our tests against measurement (in arXiv:1505.05245 and arXiv:2007.11150), r²SCAN put the d states of Zn and Cd 1.6 to 3.2 eV too high.", "Energies are from the Fermi level, and states are counted down to −12 eV, or −17 for Zn 3d. A shell may have gaps between its marks, so its centre is a mean and needn't be a level. Weight in a distant band can pull a mark far out, and the centre too.", "Densities of states are of both spins, and are converged to about 5%, except beside narrow peaks and in dips. Those at the Fermi level are averaged over about 0.1 eV, so beside a steep edge they take in its tail.", "The rest of the states lies in shells that aren't named, such as most elements' outer s, or in no orbital, as between the atoms. Most metals' empty p shells aren't projected on, so their neighbours' counts and shares take in part of that weight.", "The remaining notes are on the crystal's structure and ground state.", "r²SCAN puts the magnetic metals Cr, Fe and Co too low in energy beside many of their compounds, so one that has been made can seem unstable, most of all where that element is among its competing phases.", "r²SCAN can give a metal moments that are too large, or that the real one lacks, and can choose the wrong order."], "values": {"filled_shells": {"Fe 3d": {"electrons_per_atom": 6.4, "centre_eV": -3.74, "lower_mark_eV": -5.3, "upper_mark_eV": -1.3}, "Rh 4d": {"electrons_per_atom": 8.6, "centre_eV": -2.17, "lower_mark_eV": -4.9, "upper_mark_eV": -0.6}, "Zn 3d": {"electrons_per_atom": 10.0, "centre_eV": -6.77, "lower_mark_eV": -7.1, "upper_mark_eV": -5.8}}, "states_at_the_fermi_level_per_eV_per_atom": 0.4, "mean_states_per_eV_per_atom_in_ranges_from_the_fermi_level": {"−1.5 to 0 eV": 1.21, "−0.3 to 0 eV": 0.59, "0 to 0.3 eV": 0.31, "0 to 1.5 eV": 0.41}, "shares_at_the_fermi_level_percent": {"Rh 4d": 64, "Fe 3d": 9, "Zn 3d": 2, "the rest": 26}, "states_at_the_fermi_level_per_eV_per_atom_of_its_element": {"Fe 3d": 0.28, "Rh 4d": 0.51, "Zn 3d": 0.019}}, "structure": {"cell": {"a": 3, "b": 4.219, "c": 8.419}, "sites": [["Fe", "1a", 0, 0, 0], ["Rh", "1f", 0.5, 0.5, 0], ["Rh", "1h", 0.5, 0.5, 0.5], ["Rh", "2s", 0.5, 0, 0.2453], ["Zn", "1c", 0, 0, 0.5], ["Zn", "2r", 0, 0.5, 0.2507]], "relaxed_in": "r²SCAN", "starting_structure": "a calculated one from the Alexandria database"}, "ground_state": {"method": "r²SCAN", "program": "our DFT code", "energy_above_hull_meV_per_atom": 13, "magnetic_order": "antiferromagnetic"}, "notes_on_the_results": {"notes": ["Within 1.5 eV of the Fermi level the density of states, per eV and atom and averaged over about 0.1 eV, is highest (1.57) at −0.55 eV. Within 1.5 eV of the Fermi level it is lowest (0.27) at +0.25 eV."]}, "run_times": {"this_property": ["Our DFT code, r²SCAN single point with density of states (16 atoms, 324 k-points, 1,408-point k-mesh for the density of states, spin-polarised): 2.3 min on 16 vCPUs (AMD EPYC)."]}}